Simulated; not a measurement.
{"formula": "Pt3Ga2", "space_group": "P6_3/mmc", "property": "electric field gradients and quadrupole couplings", "method": {"name": "r²SCAN", "program": "dft", "known_error": "These runs use's own PAW data, which differ from the ground state's."}, "notes": ["The gradients are for atoms at rest. Vzz is the tensor's principal value of largest size. A coupling is the size of eQVzz/h, for the isotope's tabulated quadrupole moment Q (Stone, IAEA, INDC(NDS)-0833, 2021). A site's number counts its element's sites in the structure's order.", "Spin–orbit coupling is left out, which can move the gradients at and beside Pt. In our tests it moved some heavy elements' by next to nothing, and Bi's in Bi₂Se₃ by over half.", "We haven't compared a gradient at Pt with measurement, so the known error doesn't cover it."], "caution": "Some of these results are doubtful; see the notes after them.", "structure": {"cell": {"a": 5.435, "c": 13.072}, "sites": [["Pt", "12k", 0.1663, 0.3326, 0.0967], ["Ga", "2b", 0, 0, 0.25], ["Ga", "2c", "1/3", "2/3", 0.25], ["Ga", "4f", "1/3", "2/3", 0.5754]], "relaxed_in": "r²SCAN", "starting_structure": "a guess, made by putting other elements into another crystal's structure, and relaxing or resizing it with learned potentials"}, "values": {"sites": {"Pt": {"Vzz_1e21_V_per_m2": -21.1, "asymmetry": 0.69, "Vzz_axis": "at 47° to its shortest bond (to Ga)"}, "Ga1": {"Vzz_1e21_V_per_m2": -11.7, "asymmetry": 0.0, "isotope": "69Ga", "quadrupole_coupling_size_MHz": 48.2, "highest_NQR_line_MHz": 24.1}, "Ga2": {"Vzz_1e21_V_per_m2": -13.3, "asymmetry": 0.0, "isotope": "69Ga", "quadrupole_coupling_size_MHz": 55.0, "highest_NQR_line_MHz": 27.5}, "Ga3": {"Vzz_1e21_V_per_m2": 6.83, "asymmetry": 0.0, "isotope": "69Ga", "quadrupole_coupling_size_MHz": 28.2, "highest_NQR_line_MHz": 14.1}}}, "ground_state": {"method": "r²SCAN", "program": "dft", "energy_above_hull_meV_per_atom": 0, "magnetic_order": "none"}, "notes_on_the_results": {"notes": ["By Löwdin's projections in the DFT code, Pt's d orbitals hold 9.00 electrons, and dxy + dx²−y² − (dxz + dyz)/2 − dz² is +0.08, with z along the axis of Vzz. These counts move charge from anions to cations, so they compare only between sites with like neighbours, and to about 0.03 electron. A positive imbalance makes Vzz more positive, but uneven p orbitals, which aren't counted, often outweigh it.", "The gradient at Pt is what is left of large parts that cancel.", "At Ga1, Ga2 and Ga3, a coarser mesh of k-points may change the gradient by up to a quarter, or by 0.04 × 10²¹ V/m² where it is small.", "The remaining notes are on the crystal's structure and ground state.", "Spin–orbit coupling takes the ground state's density of states at the Fermi level from 0.12 to 0.15 per eV per atom."]}, "run_times": {"this_property": ["r²SCAN single point with electric field gradients (20 atoms, 720 k-points): 2.2 min on 4 vCPUs (Intel Xeon).", "r²SCAN single point with electric field gradients on a coarser k-mesh as a check (20 atoms, 324 k-points): 94 s on 4 vCPUs (Intel Xeon).", "r²SCAN single point (20 atoms, 324 k-points): 20 s on 16 vCPUs (AMD EPYC).", "Together these used 20 vCPU-minutes."]}}